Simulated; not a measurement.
{"formula": "CsBiGeS4", "space_group": "P2_1/c", "property": "relaxed structure and ground state", "method": {"name": "HSEsol", "program": "dft", "in_general": "The crystal is relaxed with density functional theory in a plane-wave PAW code, using HSEsol, a hybrid of PBEsol with a quarter of exact exchange at short range, with spin. DFT starts from a learned potential's guess (PET-MAD or PET-OMat) where that lies near the starting structure, and from the starting structure too where the guess goes far. A few collinear magnetic orders are tried wherever a moment survives, and the relaxation keeps the starting symmetry unless such an order lowers it. All this is at 0 K, for perfectly ordered crystals, without zero-point energy, spin–orbit coupling, a Hubbard U or long-range dispersion forces. Here r²SCAN relaxes each crystal first and searches its magnetic orders. HSEsol then relaxes it again on a coarser k-mesh, and its energy is corrected to the usual mesh by the change that r²SCAN shows between the two. In HSE06, where we tested it, that leaves an error of about 2 meV per atom in an insulator, and up to 20 in a metal. Where both functionals give a crystal no moments and a gap of over 0.15 eV, and r²SCAN shows that the coarser mesh displaces its structure, that is corrected in the same way.", "caveats": ["Spin–orbit coupling, which is left out, may narrow this gap. In our tests on 266 insulators with bismuth, pooled over methods from PBE and r²SCAN to hybrids and G₀W₀, it took 0.45 eV off the gap in the median, and up to 1.7.", "HSEsol keeps HSE06's screening length, which HSE06's authors chose partly by its agreement with 13 solids' measured band gaps, and this crystal may have been among them."]}, "structure": {"cell": {"a": 6.569, "b": 6.844, "c": 19.144, "beta": 112.52}, "sites": [["Cs", "4e", 0.2107, 0.2486, 0.4668], ["Bi", "4e", 0.3204, 0.6955, 0.2773], ["Ge", "4e", 0.1185, 0.2267, 0.6637], ["S", "4e", 0.1482, 0.1633, 0.781], ["S", "4e", 0.2322, 0.7482, 0.4074], ["S", "4e", 0.3011, 0.515, 0.1406], ["S", "4e", 0.2977, 0.0106, 0.1517]], "relaxed_in": "HSEsol", "starting_structure": "a measured one from the Crystallography Open Database", "before_relaxation": {"space_group": "P2_1/c", "cell": {"a": 6.547, "b": 6.928, "c": 18.888, "beta": 110.17}, "sites": [["Cs", "4e", 0.2272, 0.2452, 0.4649], ["Bi", "4e", 0.3212, 0.6867, 0.2776], ["Ge", "4e", 0.1243, 0.2187, 0.6595], ["S", "4e", 0.1519, 0.1623, 0.779], ["S", "4e", 0.2212, 0.7455, 0.409], ["S", "4e", 0.2991, 0.5276, 0.1351], ["S", "4e", 0.3047, 0.0183, 0.148]]}}, "values": {"volume_Å3_per_atom": 28.4, "density_g_per_cm3": 4.53, "formation_energy_eV_per_atom": -0.73, "band_gap_eV": 2.63, "least_direct_gap_eV": 2.84, "magnetic_order": "none"}, "measured": ["Measured at 153 K: a = 6.547 Å, b = 6.928 Å, c = 18.888 Å and β = 110.17° (Yao et al., Inorganic Chemistry, 2002; COD 4319065). The relaxed volume is 1.1% smaller. In the measured cell, the relaxed fractional coordinates put every atom within 0.14 Å of its measured place."], "notes_on_the_results": {"notes": ["Relaxed CsBiGeS₄: space group P2_1/c, 28 atoms in the primitive cell, 28.40 Å³ per atom, 4.53 g/cm³", "Neighbours: Cs has 8 S at 3.47 to 3.74 Å [1 more S at 4.43 Å]. Bi has 7 S at 2.67 to 3.23 Å. Ge has 4 S (2 at 2.19, 1 at 2.21 and 1 at 2.22 Å) [GeS₄ tetrahedron, angles 102 to 118°]. S1 has 1 Ge at 2.22 Å, 2 Bi at 2.72 and 3.00 Å and 1 Cs at 3.47 Å. S2 has 1 Ge at 2.19 Å, 1 Bi at 2.79 Å (Ge–S–Bi 89°) and 3 Cs (1 at 3.53, 1 at 3.62 and 1 at 3.63 Å). S3 and S4 have 1 Ge at 2.19 to 2.21 Å, 2 Bi (1 at 2.67 to 2.85 and 1 at 3.19 to 3.23 Å) and 2 Cs at 3.58 to 3.74 Å. The shortest Bi–Ge distance is 3.46 Å.", "Formation energy: −0.730 eV per atom, from bcc Cs (space group Im-3m), rhombohedral Bi (space group R-3m), Ge (space group Fd-3m) and orthorhombic S₈ (space group Fddd).", "Magnetism: no moments.", "r²SCAN had relaxed the crystal to 29.72 Å³ per atom.", "Band gap (HSEsol): 2.63 eV, indirect, from a point near k = (0.24, 0.17, 0.08) to the zone-boundary point k = (0.5, 0, −1). The least direct gap is 2.84 eV, at the zone-boundary point k = (0.5, 0, −1). Spin–orbit coupling, which is left out, may narrow this gap. In our tests on 266 insulators with bismuth, pooled over methods from PBE and r²SCAN to hybrids and G₀W₀, it took 0.45 eV off the gap in the median, and up to 1.7. On this structure r²SCAN's gap is 2.25 eV, and its least direct gap is 2.40 eV. Here k is in the reciprocal axes of the conventional cell."]}, "run_times": {"this_calculation": ["r²SCAN single point, 3 runs (28 atoms): from 11 s (12 k-points, spin-polarised) to 19 s (60 k-points) on 16 vCPUs, summing to 45 s.", "r²SCAN single point (28 atoms, 9 k-points): 14 s on 4 vCPUs (Intel Xeon).", "r²SCAN relaxation (28 atoms, 12 k-points, 9 steps): 24 s on 16 vCPUs (Intel Xeon).", "HSEsol relaxation (28 atoms, 9 k-points, 10 steps): 9.9 min on 32 vCPUs (AMD EPYC).", "r²SCAN single point with band energies, 2 runs (28 atoms, 12 k-points): 34 s (bands at 58 k-points) and 60 s (bands at 26 k-points) on 16 vCPUs.", "HSEsol single point with band energies (28 atoms, 12 k-points, bands at 2 k-points): 2.2 min on 32 vCPUs (AMD EPYC).", "Together these used 7.2 vCPU-hours."]}}